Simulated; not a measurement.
{"formula": "RbAlF4", "space_group": "P4/mbm", "property": "band gap under pressure", "method": {"name": "r²SCAN, from cells of slightly less and more volume with the shape and atoms relaxed, at 0 K", "program": "dft", "known_error": "In our tests of r²SCAN on nine mostly stiff crystals without moments, the gap's dE/d ln V was on average 1.0 eV from the measured one and its dE/dP 7 meV per GPa, though a soft crystal's error per GPa can be many times that."}, "notes": ["The remaining notes are on the crystal's structure and ground state.", "The gap of a halide in r²SCAN is typically 25 to 35% too narrow, by our tests."], "structure": {"cell": {"a": 5.112, "c": 6.287}, "sites": [["Rb", "2c", 0, 0.5, 0.5], ["Al", "2a", 0, 0, 0], ["F", "4e", 0, 0, 0.2804], ["F", "4g", 0.2054, 0.7054, 0]], "relaxed_in": "r²SCAN", "starting_structure": "a measured one from the Crystallography Open Database"}, "values": {"gap_slope_with_pressure_meV_per_GPa": 114, "gap_slope_with_log_volume_eV": -5.9, "least_direct_gap_slope_with_log_volume_eV": -6.47, "hydrostatic_bulk_modulus_GPa": 51.6}, "ground_state": {"method": "r²SCAN", "program": "dft", "energy_above_hull_meV_per_atom": 0, "band_gap_eV": 8.19, "magnetic_order": "none"}, "notes_on_the_results": {"notes": ["With 2% less and more volume (steps of 0.02 in ln V), and the shape and atoms relaxed, the pressure changes by +1.09 and −0.98 GPa, which is a bulk modulus of 51.6 GPa. Each 1% of volume changes a by 0.31% and c by 0.39%.", "The r²SCAN gap changes by +118 meV when squeezed and by −118 meV when stretched, so dE/d ln V is −5.90 eV and dE/dP is 114.4 meV per GPa.", "The least direct gap changes by +130 meV when squeezed and by −129 meV when stretched, so its dE/d ln V is −6.47 eV and its dE/dP is 125.3 meV per GPa."]}, "run_times": {"this_property": ["r²SCAN relaxation in a fixed cell, 5 runs (12 atoms, 216 k-points): from 6 s (1 step) to 13 s (4 steps) on 16 vCPUs (Intel Xeon), summing to 41 s.", "r²SCAN single point with band energies, 3 runs (12 atoms, 64 k-points): from 13 s to 14 s (both of those: bands at 34 k-points) on 4 vCPUs (Intel Xeon), summing to 40 s.", "Together these used 14 vCPU-minutes."]}}